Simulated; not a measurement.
{"formula": "Nb4WGe3", "space_group": "I4/mcm", "property": "optical response and colour of a metal", "method": {"name": "r²SCAN", "program": "dft", "known_error": "In our tests on 21 metals, its reflectance near 633 nm missed the measured one by 4 percentage points in the median, but by 19 to 28 in copper, TiN and AuAl₂, and in an earlier test by 38 in VN."}, "notes": ["The spectrum is that of independent particles, without local fields or spin–orbit coupling. The free electrons' damping isn't calculated, but taken as 0.1 eV. The transitions between bands are smeared by 0.1 eV, and their lifetimes, which would smooth peaks and dips, are left out.", "A reflectance is a flat surface's at normal incidence, and the colour is that of its mirror reflection in daylight. They and ε are means over polarisations. The film is free-standing and has that mean ε, and the sunlight is AM1.5G. The sphere is far smaller than the wavelength, and a value for a range is a mean over photon energy.", "The lowest plasmon is taken as the first energy at which ε₁ rises through zero with an ε₂ under 2, or under 5 if that zero is sharp. The strongest peak of energy loss can lie far higher. Over 8 eV ε₁ often grazes zero, so the plasmon can be many eV wide, and another zero could have counted. Its energy hasn't been tested against measurement."], "values": {"unscreened_plasma_energy_of_free_electrons_eV": 3.33, "least_unscreened_plasma_energy_over_polarisations_eV": 3.08, "polarisation_of_plasmon_and_onset": "along c", "lowest_plasmon_eV": 20.77, "interband_onset_eV": null, "reflectance_percent": {"450 nm": 51, "550 nm": 54, "633 nm": 56, "650 nm": 56}, "permittivity_at_633_nm": {"ε1": 3.8, "ε2": 26}, "interband_ε2": {"0.5 eV": 49, "0.75 eV": 43, "1 eV": 39, "1.25 eV": 31, "1.5 eV": 30, "2 eV": 26, "3 eV": 18, "5 eV": 13}, "colour_CIELAB": {"L*": 79, "a*": 1, "b*": 3, "C*": 3}, "sunlight_absorbed_by_an_opaque_piece_percent": 43, "daylight_through_a_10_nm_film_percent": 19, "width_of_hyperbolic_range_eV": 0.0, "absorption_of_a_small_sphere_in_water_um2_per_um3": {"400 to 700 nm": 11, "700 to 1350 nm": 4.0}, "mean_interband_ε2_from_800_to_2500_nm": 37}, "structure": {"cell": {"a": 10.103, "c": 5.116}, "sites": [["Nb", "16k", 0.0765, 0.2248, 0], ["W", "4b", 0, 0.5, 0.25], ["Ge", "4a", 0, 0, 0.25], ["Ge", "8h", 0.1643, 0.6643, 0]], "relaxed_in": "r²SCAN", "starting_structure": "a guess, made by putting other elements into another crystal's structure, and relaxing or resizing it with learned potentials"}, "ground_state": {"method": "r²SCAN", "program": "dft", "energy_above_hull_meV_per_atom": 3, "magnetic_order": "none"}, "notes_on_the_results": {"notes": ["The free electrons' plasma energy is 3.33 eV (3.1 across c and 3.8 along c). The plasmon is given for light polarised along c, where the crystal conducts best. That polarisation's ε₁ first rises through zero at 0.80 eV, but with an ε₂ of 46 that is too damped to count as a plasmon. The lowest zero that is sharp, or has little loss, is the plasmon at 20.77 eV.", "Up to 8 eV, the mean ε₂ of the transitions between bands has a local peak of 13 at 6.8 eV. For light polarised along c, the ε₂ of the transitions between bands is already over 1 at 0.3 eV, the lowest energy that is looked at, so no onset is given. A clear window, in which it stays under 1 just above the plasmon, is looked for only where the plasmon lies under 5 eV.", "The absorption of a small sphere of it in water has no strong, clear peak between 0.5 and 5 eV, but rises to 40 μm² per μm³ by 5 eV. The sphere's plasmon needs ε₁ near −3.5 and a small ε₂.", "From 3.32 eV to 4.04 eV, ε₁ is negative for one polarisation and positive for another, and that is the widest of several such stretches. But to count as hyperbolic it has to be larger in size than ε₂ in both, and no such range is 0.05 eV wide. Within that stretch it comes nearest at 3.80 eV, where ε is 0.80 + 14i across c and −1.5 + 14i along c."]}, "run_times": {"this_property": ["r²SCAN single point with independent-particle optics (16 atoms, 320 k-points, 80-point k-mesh for the optics, 238 bands, k·p interpolation between the k-points): 75 s on 4 vCPUs (AMD EPYC)."]}}